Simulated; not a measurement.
{"formula": "SnGeS2", "space_group": "Pm", "property": "refractive index and optical absorption", "method": {"name": "r²SCAN+rVV10 by independent particles, moved to HSE06's gap, without excitons, local fields, phonons or spin–orbit coupling", "program": "dft", "known_error": "In our tests on 54 crystals with direct gaps over 1.2 eV, it missed the refractive index measured below the gap by 3% on average, while Abbe numbers were about a quarter too high, and absorption near the edge was often only half the measured."}, "notes": ["Local fields would lower the index and the absorption most for light polarised perpendicular to its layers. In our tests on four layered semiconductors, that index less the one within the layers was 0.2 to 0.6 too high, so a large birefringence may be half the real one, and a small one many times too small or of the wrong sign.", "Coordinates of k are in the reciprocal axes of the conventional cell."], "caution": "The crystal's structure or ground state is in some doubt; see the notes after the results.", "structure": {"cell": {"a": 4.639, "b": 3.766, "c": 5.679, "beta": 110.28}, "sites": [["Sn", "1a", 0, 0, 0], ["Ge", "1b", 0.4666, 0.5, 0.6501], ["S", "1a", 0.1132, 0, 0.496], ["S", "1b", 0.4025, 0.5, 0.0628]], "relaxed_in": "r²SCAN+rVV10", "starting_structure": "a calculated one from the Alexandria database"}, "values": {"refractive_index_at_long_wavelengths": 3.53, "electronic_permittivity": 12.4, "refractive_index_at_589_nm": 4.3, "refractive_index_at_589_nm_by_polarisation": {"at 3° from a": 3.76, "nearly perpendicular to the ab plane": 4.22, "along b": 4.85}, "birefringence_at_long_wavelengths": 0.331, "birefringence_at_589_nm": 1.097, "abbe_number": null, "onset_of_direct_absorption_at_1_per_μm_eV": 1.16, "onset_above_band_gap_eV": 0.72, "onset_of_direct_absorption_at_10_per_μm_eV": 1.96, "direct_absorption_at_589_nm_per_μm": 15, "efficiency_of_an_ideal_solar_cell_0.5_μm_thick_by_direct_absorption_percent": 6.8}, "ground_state": {"method": "r²SCAN+rVV10", "program": "dft", "energy_above_hull_meV_per_atom": 53, "magnetic_order": "none"}, "notes_on_the_results": {"notes": ["Every transition is moved up by 0.28 eV, which makes the least direct gap 1.16 eV, as in HSE06. The band gap in HSE06 is 0.44 eV, and without phonons nothing is absorbed between the two.", "The transition across r²SCAN+rVV10's least direct gap, at a point near k = (0.52, 0, −0.1), is allowed: its Kane energy 2|p|²/m is 2.60 eV, as a mean over polarisations.", "Some polarisation reaches 1 per μm at 1.16 eV, and at 1.69 eV all of them do, a spread of 0.53 eV. The first polarisation lies perpendicular to the bc plane and the last along c, 90° apart.", "Up to 8 eV, the mean ε₂, smoothed by 0.1 eV, has peaks of 13 at 2.6 eV, 16 at 3.7 eV and 15 at 4.5 eV.", "Light of 589 nm lies above the direct gap, so the index there is the real part of a complex one, which we haven't tested and which can change fast with the wavelength. The mean index doesn't rise from 656 nm to 486, where it is 4.24 and 4.16, so it has no Abbe number.", "Sunlight (AM1.5G) offers 66.8 mA/cm² above the band gap of 0.44 eV, of which a film 500 nm thick on a mirror, with no reflection at its front, absorbs 41.1 by direct transitions. With only the radiative loss of a perfect absorber with that gap, a film's efficiency would be 6.8%. With so indirect a gap a real film also absorbs with a phonon's help, as silicon does, and could be far more efficient.", "The onsets share the error of HSE06's gap. In our tests on 27 semiconductors to which it gave under 1 eV, HSE06 missed the measured gap by 0.2 eV on average.", "The remaining notes are on the crystal's structure and ground state.", "Another structure of this formula, one from OQMD in space group Pmc2_1, lies 32 meV per atom below the crystal.", "In r²SCAN+rVV10, a gap as narrow as this crystal's is often half the real one, or less."]}, "run_times": {"this_property": ["HSE06 single point with band energies (4 atoms, 160 k-points, bands at 3 k-points): 12 s on 16 vCPUs (AMD EPYC).", "r²SCAN+rVV10 single point with independent-particle optics (4 atoms, 336 k-points, 168-point k-mesh for the optics, 38 bands, k·p interpolation between the k-points): 27 s on 4 vCPUs (AMD EPYC).", "r²SCAN+rVV10 single point with independent-particle optics (4 atoms, 336 k-points, 1 k-point for the optics, 7 empty bands): 21 s on 4 vCPUs (AMD EPYC).", "Together these used 6.4 vCPU-minutes."]}}